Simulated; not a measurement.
{"formula": "Ir3ZnAl2", "space_group": "P4/mmm", "property": "orbital make-up of the electronic states", "method": {"name": "r²SCAN, with Löwdin's projections of the states", "program": "our DFT code", "known_error": "In our tests on 61 crystals, our DFT code and VASP agreed within 0.05 eV on a centre and 1 point on a share nine times in ten, but another choice of orbitals often changes a share by 10 to 60% of itself, and typically moves a centre by 0.1 eV, or by 0.3 for an early metal's d and 0.7 for a metal's p."}, "notes": ["Our DFT code projects the states on free atoms' orbitals, made orthogonal by Löwdin's method, and our own script averages over energy, so counts and shares are approximate.", "A shell's centre is the mean energy of the middle 80% of its filled states, over all its element's atoms, and its marks are the means around their 10% and 90% points. Its count includes its share of the bonds, so a formally empty shell has one too.", "In our tests against measurement (in arXiv:1505.05245 and arXiv:2007.11150), r²SCAN put the d states of Zn and Cd 1.6 to 3.2 eV too high.", "Energies are from the Fermi level, and states are counted down to −12 eV, or −17 for Zn 3d and Al 3p. A shell may have gaps between its marks, so its centre is a mean and needn't be a level. Weight in a distant band can pull a mark far out, and the centre too.", "Densities of states are of both spins, and are converged to about 5%, except beside narrow peaks and in dips. Those at the Fermi level are averaged over about 0.1 eV, so beside a steep edge they take in its tail.", "The rest of the states lies in shells that aren't named, such as most elements' outer s, or in no orbital, as between the atoms. Most metals' empty p shells aren't projected on, so their neighbours' counts and shares take in part of that weight.", "These states are calculated without spin–orbit coupling, which would split Ir 5d."], "values": {"filled_shells": {"Ir 5d": {"electrons_per_atom": 8.3, "centre_eV": -3.16, "lower_mark_eV": -6.1, "upper_mark_eV": -1.2}, "Zn 3d": {"electrons_per_atom": 10.0, "centre_eV": -7.19, "lower_mark_eV": -7.7, "upper_mark_eV": -5.8}, "Al 3p": {"electrons_per_atom": 2.2, "centre_eV": -4.94, "lower_mark_eV": -8.7, "upper_mark_eV": -1.6}}, "states_at_the_fermi_level_per_eV_per_atom": 0.16, "mean_states_per_eV_per_atom_in_ranges_from_the_fermi_level": {"−1.5 to 0 eV": 0.55, "−0.3 to 0 eV": 0.18, "0 to 0.3 eV": 0.15, "0 to 1.5 eV": 0.23}, "shares_at_the_fermi_level_percent": {"Ir 5d": 62, "Al 3p": 16, "Zn 3d": 2, "the rest": 20}, "states_at_the_fermi_level_per_eV_per_atom_of_its_element": {"Ir 5d": 0.2, "Zn 3d": 0.015, "Al 3p": 0.079}}, "structure": {"cell": {"a": 2.991, "c": 9.003}, "sites": [["Ir", "1a", 0, 0, 0], ["Ir", "2g", 0, 0, 0.3286], ["Zn", "1d", 0.5, 0.5, 0.5], ["Al", "2h", 0.5, 0.5, 0.1698]], "relaxed_in": "r²SCAN", "starting_structure": "a calculated one from the Alexandria database"}, "ground_state": {"method": "r²SCAN", "program": "our DFT code", "energy_above_hull_meV_per_atom": 0, "magnetic_order": "none"}, "notes_on_the_results": {"notes": ["Within 1.5 eV of the Fermi level the density of states, per eV and atom and averaged over about 0.1 eV, is highest (1.11) at −1.45 eV. Within 1.5 eV of the Fermi level it is lowest (0.12) at +0.55 eV."]}, "run_times": {"this_property": ["Our DFT code, r²SCAN single point with density of states (6 atoms, 576 k-points, 3,872-point k-mesh for the density of states): 27 s on 4 vCPUs (AMD EPYC)."]}}